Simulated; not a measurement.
{"material": "amorphous B₆₀N₃₂Si₈ at 2.116 g/cm³", "nominal_atomic_percent": {"B": 60.0, "N": 32.0, "Si": 8.0}, "how_its_cells_were_made": "Learned potentials (NEPs) cooled 6 melts of about 100 atoms (starting temperature 3300 to 3600 K) at 7.1 to 120 K/ps, at the stated density. Of several coolings of each, the amorphous one of lowest energy was annealed by the learned potential PET-MAD. The amorphous ones were 3 from NEP89 and 1 from the NEP fitted to PBEsol. VASP, in r²SCAN+rVV10 without spin, then relaxed each glass's atoms at 0 K. Springs hindered gas molecules from forming while it was hot. The density is an input. So fast a quench leaves far more dangling bonds than a real film has, and the composition may really crystallise or unmix.", "cell": "Number 2 of 4. One cell's values scatter about the glass's.", "atoms_in_the_cell": {"B": 60, "N": 32, "Si": 8}, "structure": {"method": "A learned potential's quench, last relaxed in r²SCAN+rVV10 by our DFT code.", "cubic_cell_side_angstrom": 10.122, "positions_angstrom": {"B": [[9.46, 3.95, 7.74], [9.82, 6.91, 2.5], [8.43, 7.44, 3.17], [2.35, 0.5, 2.89], [4.15, 4.16, 0.13], [3.04, 7.13, 6.67], [5.64, 1.08, 7.75], [0.87, 8.37, 6.04], [4.4, 3.23, 7.98], [8.65, 8.63, 5.14], [7.9, 1.36, 9.22], [1.11, 2.63, 5.7], [5.0, 5.46, 6.69], [7.75, 4.56, 2.76], [3.23, 5.38, 8.36], [1.2, 8.87, 9.1], [6.66, 0.89, 5.11], [8.69, 10.04, 1.71], [3.0, 2.35, 4.61], [9.89, 7.16, 0.81], [8.9, 6.52, 9.58], [0.99, 0.95, 1.77], [2.33, 0.01, 8.84], [1.4, 7.6, 0.21], [7.21, 4.39, 7.38], [9.72, 5.35, 5.63], [5.29, 8.09, 5.87], [3.01, 1.59, 7.09], [8.58, 2.46, 6.01], [1.44, 7.18, 8.59], [4.42, 6.89, 4.62], [9.99, 6.44, 8.1], [9.56, 9.29, 8.87], [7.44, 2.63, 1.32], [5.92, 5.31, 0.75], [3.01, 7.91, 4.44], [6.54, 7.43, 4.79], [7.12, 5.82, 5.34], [0.3, 8.18, 7.66], [8.03, 1.96, 3.45], [5.13, 3.9, 1.55], [3.24, 9.36, 9.9], [6.05, 5.23, 2.47], [1.55, 4.02, 4.8], [1.73, 5.14, 0.26], [1.29, 3.42, 1.54], [5.61, 6.15, 3.8], [5.71, 2.34, 9.86], [6.01, 0.03, 6.49], [0.21, 8.87, 0.41], [9.75, 2.58, 10.12], [8.75, 5.75, 3.38], [6.66, 8.83, 1.66], [0.57, 6.15, 9.74], [2.66, 8.9, 3.1], [1.65, 4.86, 2.0], [0.53, 5.5, 3.21], [8.73, 7.81, 8.3], [6.67, 0.01, 2.81], [8.74, 8.25, 10.11]], "N": [[7.7, 8.17, 4.11], [3.25, 1.17, 3.81], [6.03, 2.68, 1.09], [1.96, 1.09, 8.04], [7.78, 1.84, 4.92], [8.35, 2.24, 0.22], [6.4, 5.12, 6.41], [4.7, 9.42, 5.95], [2.64, 6.61, 7.92], [4.15, 4.62, 7.48], [7.88, 9.05, 0.94], [6.46, 1.47, 8.93], [4.64, 3.15, 9.37], [0.73, 5.18, 4.65], [0.06, 9.9, 1.59], [8.5, 5.59, 4.92], [4.43, 1.89, 7.37], [8.21, 3.4, 7.04], [10.03, 2.07, 6.24], [10.1, 8.74, 4.92], [4.44, 6.78, 6.23], [2.99, 4.9, 9.72], [7.97, 0.7, 2.66], [0.02, 3.11, 8.8], [9.86, 5.25, 7.15], [5.88, 0.44, 3.91], [2.42, 2.06, 5.91], [9.08, 0.59, 8.57], [2.25, 7.89, 5.72], [7.96, 3.15, 2.63], [0.7, 2.24, 1.07], [2.88, 3.71, 4.19]], "Si": [[0.64, 8.45, 3.29], [0.24, 1.58, 7.89], [3.39, 4.22, 2.61], [7.29, 5.25, 9.43], [4.29, 9.97, 4.34], [7.48, 8.6, 6.8], [5.47, 7.13, 1.53], [3.17, 8.03, 1.27]]}}, "density": {"method": "It's an input.", "g_per_cm3": 2.12}, "pressure": {"method": "The static pressure at that density, in r²SCAN+rVV10 by our DFT code.", "known_error": "It was within 1.5 GPa of VASP's in 19 films. It depends on the quench, and isn't a prediction of a deposited film's stress.", "gpa": -6.2}, "thermal_conductivity": {"method": "Calculated by the harmonic theory of Allen and Feldman, in r²SCAN+rVV10 without spin, by our plane-wave PAW DFT code. That relaxed the cell's atoms again at its volume, to 0.003 eV/Å, and found its force constants by perturbation theory, at 500 eV and the k-point (¼, ¼, ¼). They were interpolated to 4×4×4 wavevectors. The long-ranged forces of the Born charges are left out in this cell, where the filled and empty levels at that k-point, which may be a defect's, lie within 0.5 eV, and the levels there are smeared by 0.05 eV. A mode's diffusivity sums its couplings to the others by the heat flux, and we gave that sum's delta function a Gaussian's standard deviation of 2.1 meV, which is four spacings of the lower half of the modes. The modes have Bose–Einstein statistics, and the structure is frozen at every temperature. Anharmonicity, the long free paths of sound waves, any electrons' heat and a film's interfaces are left out.", "known_error": "It failed its check, and can read far too low. For 17 films of silicon nitride, silicon and carbon at room temperature, it gave a median 0.7 of the measured value, and 0.4 to 1.0 for eight in ten. It told them apart no better than one constant does. Hydrogenated silicon came out at a third of the measured value, and a bulk diamond-like carbon at under a tenth. Three carbon films read 0.8 to 1.5 at room temperature, and 0.4 to 0.9 at 100 K.", "cautions": ["Some of these results are doubtful; see the notes after them."], "at_300_k_w_per_m_k": 1.14, "along_x_y_and_z_at_300_k_w_per_m_k": [1.27, 0.921, 1.23], "by_temperature_w_per_m_k": {"100 K": 0.378, "150 K": 0.62, "200 K": 0.832, "250 K": 1.0, "300 K": 1.14, "400 K": 1.33, "500 K": 1.44, "600 K": 1.51}, "notes_on_the_results": {"cautions": ["In this cell, halving or doubling the Gaussian changes the value at 100 K by 14%."]}}, "notes_on_the_results": {"remarks": ["2 of the 6 melts ended with crystallites or stacked layers, and are left out."]}, "run_times": ["r²SCAN+rVV10 relaxation, perturbation theory and Allen–Feldman sums in our DFT code (100 atoms): 363 s on 16 vCPUs (AMD EPYC)."]}